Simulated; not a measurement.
{"formula": "In2Ga2Sn", "space_group": "C2/m", "property": "Bader charges", "method": {"name": "r²SCAN, with Bader's analysis of the density", "program": "our DFT code", "known_error": "In our tests on over 100 crystals, our DFT code's and VASP's mean charges of an element differed by 0.01 e in the median, and by about 0.3 e at most, in perchlorates, where our DFT code's match a calculation with all the electrons."}, "notes": ["Sites are numbered by element in the order of the structure's list, and are given only where an element's atoms differ by 0.05 e or more.", "A Bader charge is not an oxidation state: in a salt it's usually smaller, and in an alloy it also counts how the atoms share the space.", "Our own script averages the atoms' charges, and gives any maximum of the density on a bond between two like atoms of a non-metal or metalloid to those atoms.", "Electrons between the atoms, as in an electride, count as an atom's unless the density has a maximum there.", "The values leave out spin–orbit coupling.", "The remaining notes are on the crystal's structure and ground state.", "r²SCAN puts grey tin, the reference for Sn, about 0.1 eV per atom too far below white tin, the metal (against the real difference in Mehl et al., arXiv:2010.07168). So a metal's formation energy can be about 0.1 eV too high for each Sn atom, as our fit to measured intermetallics also finds, with a wide scatter. That changes its energy above the hull only where elemental Sn is a competing phase."], "caution": "The crystal's structure or ground state is in some doubt; see the notes after the results.", "values": {"mean_charges_e": {"In": 0.21, "Ga": -0.11, "Sn": -0.21}, "charges_of_unlike_sites_e": {"In1": 0.16, "In2": 0.26, "Ga1": -0.18, "Ga2": -0.04}, "mean_basin_volumes_Å3": {"In": 25.4, "Ga": 20.3, "Sn": 29.4}}, "structure": {"cell": {"a": 12.08, "b": 4.721, "c": 9.739, "beta": 119.54}, "sites": [["In", "4i", 0.0988, 0, 0.4013], ["In", "4i", 0.3634, 0, 0.8073], ["Ga", "4i", 0.0653, 0, 0.9258], ["Ga", "4i", 0.3231, 0, 0.0853], ["Sn", "4i", 0.3561, 0, 0.3878]], "relaxed_in": "r²SCAN", "starting_structure": "a calculated one from the Alexandria database"}, "ground_state": {"method": "r²SCAN", "program": "our DFT code", "energy_above_hull_meV_per_atom": 74, "magnetic_order": "none"}, "notes_on_the_results": {"notes": ["The remaining notes are on the crystal's structure and ground state.", "The crystal's relaxation moved far from the starting structure."]}, "run_times": {"this_property": ["Our DFT code, r²SCAN single point with Bader charges (10 atoms, 384 k-points): 17 s on 16 vCPUs (AMD EPYC)."]}}